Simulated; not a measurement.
{"fragment": "SiHCl3", "formula": "SiHCl3", "covered_by": "PF3*, 3 in the cell, or 2.9 a nm²", "face": "δ-Ni₂Si(100)", "about": "Part of a network of reactions for the thermal atomic layer deposition of Ni2Si on itself. The slab was cut from the crystal at rev-vdW-DF2's lattice (a = 5.016, b = 3.715, c = 7.040 Å), and is 6.9 Å thick, with its lowest 44% of atoms held and Ni outermost. In rev-vdW-DF2 it had the lowest surface energy, by only 1 to 3%, of 57 endings of 9 low-index faces that aren't polar, each in its smallest cell, at chemical potentials midway between those of the film's equilibria with its two neighbouring solids. In rev-vdW-DF2's tests of this slab with Cl, CO and an adatom, a finer k-mesh than the energies' moved an energy of adsorption by up to 0.007 eV (0.5%), a wider cell (where the site was the same) by 0.009 eV (0.7%), and more held layers by 0.07 eV (5.0%), where the percentages are of those energies' mean size. The film is taken to be this form of the crystal, though it may grow in another, or be amorphous.", "method": "Plane-wave PAW DFT in our DFT code. rev-vdW-DF2 made the structures and vibrations, from starts that learned potentials proposed, and r²SCAN+rVV10, optB88-vdW and RPBE are single points on those structures. optB88-vdW is close kin to rev-vdW-DF2, so their agreement shows little. RPBE has no dispersion, so it binds large fragments too weakly, to the slab and to each other. A star marks what is adsorbed. Energies are electronic, with no zero-point energy unless they say so. PET-MAD ran with D3 dispersion. The slab is Ni48Si24, with its lowest 32 atoms held, in a cell of 1.05 nm² by 25 Å, with a dipole correction. Its k-mesh is 2×2 shifted for structures and 3×3 for energies, which are extrapolated from a Gaussian smearing of 0.2 eV. Each energy had a search for lower electronic states. rev-vdW-DF2's also tested for a magnet, and the other methods have spin only where it found one. In a bond or a structure the slab's atoms are marked (s) and the layer's (l), and z is from the slab's highest atom under the layer alone. Atoms count as bonded within 1.22 times the sum of their covalent radii plus 0.1 Å, and hollows of different stacking aren't told apart. Wavenumbers are with the slab held still, so by the reduced mass the stretch of a bond to one of its atoms is too low, by up to about half where that atom is much the lighter. The layer is held still too, so the stretch of a heavy atom's bond to one of its light atoms can be several times too low. The layer's copies are spectators, and whatever the equation names is added to them. Every structure has that same count, which stay whole on the slab but are arranged anew, and its energy is taken against the layer alone, as its own search arranged it, which needn't be the lowest way. What is added can squeeze the spectators into the rest of a small cell, which can cost more than on a wide face at this coverage. Only a metal atom that is added, bare or in a complex, may bond to spectators, and not if one of its ligands is their like. Any other bond to one counts as another species, and so as another step. Whether such a layer would form, or last at a process's temperature, isn't tested here.", "the_layer_alone_in_rev-vdW-DF2": {"copies_by_their_bonds": {"P to 1 Ni": 3}}, "known_errors": ["Against 9 binding energies of H, O and small molecules on Ru, Rh and Ir, derived from measurements, the mean absolute error was 0.33 eV (29% of the mean size) in rev-vdW-DF2, 0.49 (43%) in r²SCAN+rVV10, 0.33 (29%) in optB88-vdW and 0.29 (25%) in RPBE. In rev-vdW-DF2, all of them were too strong. RPBE's error is mostly that of NH₃ and two alkanes, which it binds too weakly or not at all. In rev-vdW-DF2, 7 differences between them of over 0.2 eV (0.61 on average) were 25% off, and 100% had the right sign. So rev-vdW-DF2 missed our pass mark (0.2 eV and 25%, with differences under 50% off and 85% right in sign). Trends between faces are barely tested. No measured case had a halogen, a precursor or a large ligand, or was on Mo or a compound.", "That check is of clean faces. Among spectators only two values were checked, water's binding among O on Ru and CO's barrier to burning among O on Rh (with 0.44 of a layer, against the measured 0.5), and the mean absolute error was 0.18 eV (20% of the mean size) in rev-vdW-DF2, 0.33 (37%) in r²SCAN+rVV10, 0.18 (21%) in optB88-vdW and 0.27 (30%) in RPBE. These are too few for a pass.", "A lower arrangement may exist. A fragment that is no step's reactant has seldom had such a start.", "Of 161 random states and tops on covered faces, a search twice as long from another seed found one lower by over 0.1 eV for 29 (18%), by 1.12 eV at most, and only a higher one for 25. It found one for 1 of the 2 that had none.", "In 14 random cases with no spin in the narrower cells, VASP's r²SCAN+rVV10 gave the saddles' heights over their two ends within 0.008 eV of this program's on average (1.0% of their mean size), and 0.04 eV at worst."], "search": "The learned potential PET-MAD relaxed 56 starts, and then 32 changes to the lowest. The starts brought the free molecule down onto the layer or into a hole in it, or took its poses from the clean face, so a lower form may lie behind a barrier. Some were set aside, as it broke up (4 starts); a spectator broke up (2 starts). Another learned potential relaxed the lowest again. DFT relaxed 6 of the proposed structures.", "reaction": "SiHCl3(g) → SiHCl3*", "its_energy_eV": {"covered": {"rev-vdW-DF2": -1.23, "r²SCAN+rVV10": -1.46, "optB88-vdW": -1.31, "RPBE": 0.17, "range": "1.63 eV, 156% of their mean size (0.23 eV without RPBE)", "signs": "differ, but only by RPBE's"}, "clean": {"rev-vdW-DF2": -1.57, "r²SCAN+rVV10": -1.81, "optB88-vdW": -1.52, "RPBE": -0.62}}, "rise_from_the_clean_face_eV": {"rev-vdW-DF2": 0.34, "r²SCAN+rVV10": 0.35, "optB88-vdW": 0.21, "RPBE": 0.79, "range": "0.58 eV, 137% of their mean size (0.14 eV without RPBE)", "signs": "agree"}, "entrance": "PET-MAD pressed the molecule through the layer onto the slab and lifted it off in several ways, and DFT relaxed only the highest point of the lowest one or two, with the height of its centre held and springs that keep its bonds from stretching far, which can raise it. A point whose layer then moved by over 0.8 Å is passed over, so the easiest way in may be lower. It lay 6.3 Å from the slab, and at -0.14 eV against the free molecule in rev-vdW-DF2. So no clear barrier over the gas was seen, but the potential may hide one further in. The layer moved by up to 0.4 Å in that relaxation, so a point further in may lie higher.", "in_rev-vdW-DF2": {"bonded": "Si to 1 Ni; H to 1 Ni; Cl to 1 Ni", "bonded_on_the_clean_face": "Cl to 1 Ni; Si to 1 Ni; H to 1 Ni", "bonds_to_the_slab_Å": {"Si2–Ni(s)": [2.2], "H3–Ni(s)": [1.5], "Cl4–Ni(s)": [2.29]}, "own_bonds_Å": {"Cl1–Si2": 2.07, "Si2–H3": 1.83, "Si2–Cl4": 2.19, "Si2–Cl5": 2.06}, "bader_charge_e": -0.07, "bader_charges_e": {"Cl1": -0.71, "Si2": 2.2, "H3": -0.22, "Cl4": -0.63, "Cl5": -0.71}, "work_function_eV": {"the_layer_alone": 5.45, "with_it": 5.61}, "wavenumbers_cm-1": "37 69 81 111 114 162 184 208 270 369 380 492 538 742 1857", "to_the_nearest_spectators_Å": ["H3–P(l) 2.98", "Cl4–F(l) 3.04", "Cl4–F(l) 3.12"], "structure_Å": "Cl1 0.00 0.00 3.04; Si2 -1.24 -1.32 2.03; H3 0.12 -2.27 1.23; Cl4 -3.15 -0.25 2.08; Cl5 -1.72 -2.82 3.36; Ni(s) -0.56 -1.78 -0.01; Ni(s) -3.25 0.72 0.01; P(l) 2.48 -3.89 2.02; F(l) -2.24 2.56 2.82; F(l) -5.67 1.52 2.56"}, "doubts": ["Some of these results are doubtful; see the notes after them."], "notes_on_the_results": {"doubts": ["In rev-vdW-DF2 2 of 6 starts of SiHCl3* didn't stay as they were. The lowest of those became SiCl3* + H*, 0.12 eV below the given state, which may be short-lived.", "On PET-MAD 6 of 56 starts of SiHCl3* broke up, so it may split where it reaches the slab, as most of those starts put it in a ready hole in the layer. Its state is only the lowest that stayed whole.", "In rev-vdW-DF2 3 of 5 starts of SiHCl3* on the clean face didn't stay as they were. The lowest of those became SiCl3* + H*, 0.17 eV below the given state, which may be short-lived.", "On PET-MAD 28 of 112 starts of SiHCl3* on the clean face broke up, so it may split as it lands. Its state is only the lowest that stayed whole."]}, "run_times": ["a search for a fragment's layers with the learned potential PET-MAD (120 atoms): 4,139 s on 16 vCPUs (AMD EPYC).", "anneals by molecular dynamics, and relaxations with a learned potential, and not DFT (84 atoms): 119 s on one shared H100.", "relaxations with a learned potential, and not DFT, 2 runs (84 to 89 atoms): 1 s each on one shared H100.", "rev-vdW-DF2 relaxation of a slab in our DFT code, 11 runs (84 to 89 atoms): 67 to 468 s each on 16 vCPUs (AMD EPYC, Intel Xeon).", "rev-vdW-DF2 single point on a slab in our DFT code, with a search for lower electronic states, 7 runs (84 to 89 atoms): 36 to 655 s each on 16 vCPUs (AMD EPYC, Intel Xeon).", "a search for a fragment's poses with the learned potential PET-MAD (77 atoms): 508 s on 16 vCPUs (AMD EPYC).", "a search for a fragment's poses among spectators with the learned potential PET-MAD (89 atoms): 763 s on 16 vCPUs (AMD EPYC).", "r²SCAN+rVV10 single point on a slab in our DFT code, with a search for lower electronic states, 4 runs (84 to 89 atoms): 157 to 497 s each on 16 vCPUs (AMD EPYC, Intel Xeon).", "optB88-vdW single point on a slab in our DFT code, with a search for lower electronic states, 4 runs (84 to 89 atoms): 62 to 178 s each on 16 vCPUs (AMD EPYC, Intel Xeon).", "RPBE single point on a slab in our DFT code, with a search for lower electronic states, 4 runs (84 to 89 atoms): 37 to 55 s each on 16 vCPUs (AMD EPYC).", "rev-vdW-DF2 force constants of an adsorbate by finite differences in our DFT code (89 atoms): 733 s on 16 vCPUs (AMD EPYC).", "rev-vdW-DF2 relaxation with a molecule's height held in our DFT code, with the learned potential PET-MAD choosing the steps, 2 runs (89 atoms): 105 to 131 s each on 16 vCPUs (AMD EPYC)."]}